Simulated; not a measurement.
{"series": "Guests in Ti, between the sites", "what_changes": "the guest", "about": "These values are gathered from the members' own records, and the series may have further members that aren't given here. A pair of members is compared in the methods that have both. The methods disagree on it if two put it in opposite orders, each by more than any stated margin, and it's otherwise too close to tell if one is within that margin. Signs are counted likewise. A percentage is null where the mean size is within the margin. Agreement between methods doesn't show that they're right.", "quantities": [{"quantity": "the solution energy from the guest's element, in eV", "methods_and_checks": ["Calculated in the DFT code at 0 K, at r²SCAN's structures, which began from a learned potential's search. The other methods are single points. These solution energies haven't been checked against measurements."], "members": [{"member": "Li", "r²SCAN": 2.77, "PBEsol": 2.7, "RPBE": 2.73, "optB86b-vdW": 2.74}, {"member": "Be", "r²SCAN": 1.65, "PBEsol": 1.68, "RPBE": 1.61, "optB86b-vdW": 1.66}, {"member": "Si", "r²SCAN": 0.83, "PBEsol": 0.67, "RPBE": 0.86, "optB86b-vdW": 0.85}, {"member": "Cr", "r²SCAN": 2.35, "PBEsol": 1.94, "RPBE": 2.06, "optB86b-vdW": 1.89}, {"member": "Mn", "r²SCAN": 1.63, "PBEsol": 1.22, "RPBE": 1.36, "optB86b-vdW": 1.19}, {"member": "Fe", "r²SCAN": 1.53, "PBEsol": 0.97, "RPBE": 1.18, "optB86b-vdW": 0.98}, {"member": "Co", "r²SCAN": 1.19, "PBEsol": 0.95, "RPBE": 1.08, "optB86b-vdW": 0.97}, {"member": "Ni", "r²SCAN": 1.2, "PBEsol": 1.12, "RPBE": 1.2, "optB86b-vdW": 1.11}, {"member": "Cu", "r²SCAN": 1.95, "PBEsol": 1.89, "RPBE": 2.05, "optB86b-vdW": 1.9}, {"member": "Zn", "note": "In its lowest form the guest has taken a host atom's site, and pushed that atom out.", "r²SCAN": 1.91, "PBEsol": 1.88, "RPBE": 2.11, "optB86b-vdW": 1.92}, {"member": "Ru", "r²SCAN": 0.74, "PBEsol": 0.9, "RPBE": 0.99, "optB86b-vdW": 0.89}, {"member": "Rh", "r²SCAN": 0.42, "PBEsol": 0.54, "RPBE": 0.66, "optB86b-vdW": 0.55}, {"member": "Pd", "r²SCAN": 1.2, "PBEsol": 1.15, "RPBE": 1.33, "optB86b-vdW": 1.18}, {"member": "Ag", "note": "In its lowest form the guest has taken a host atom's site, and pushed that atom out.", "r²SCAN": 2.77, "PBEsol": 2.49, "RPBE": 2.87, "optB86b-vdW": 2.57}, {"member": "Ir", "r²SCAN": 0.11, "PBEsol": 0.33, "RPBE": 0.41, "optB86b-vdW": 0.3}], "agreement": {"margin": 0.05, "PBEsol against r²SCAN": {"on_each_member's_sign": {"agree": 15, "disagree": 0}, "on_each_pair's_order": {"agree": 93, "disagree": 3, "too_close_to_tell": 9}, "mean_difference": -0.121, "mean_absolute_difference_as_percent_of_the_mean_size": 12.9, "mean_absolute_difference_in_changes_between_members_as_percent_of_their_mean_size": 28.0}, "RPBE against r²SCAN": {"on_each_member's_sign": {"agree": 15, "disagree": 0}, "on_each_pair's_order": {"agree": 93, "disagree": 2, "too_close_to_tell": 10}, "mean_difference": 0.0167, "mean_absolute_difference_as_percent_of_the_mean_size": 11.0, "mean_absolute_difference_in_changes_between_members_as_percent_of_their_mean_size": 25.6}, "optB86b-vdW against r²SCAN": {"on_each_member's_sign": {"agree": 15, "disagree": 0}, "on_each_pair's_order": {"agree": 92, "disagree": 2, "too_close_to_tell": 11}, "mean_difference": -0.103, "mean_absolute_difference_as_percent_of_the_mean_size": 11.6, "mean_absolute_difference_in_changes_between_members_as_percent_of_their_mean_size": 27.7}}}, {"quantity": "the migration barrier as an interstitial, along the easiest direction, in eV", "methods_and_checks": ["Calculated in the DFT code at 0 K, at r²SCAN's structures, which began from a learned potential's search. The other methods are single points. Fast diffusers' activation energies in Ti and Zr were on average 24% off the measured ones. That misses our mark for the values."], "members": [{"member": "Li", "note": "Its own record lists a doubt.", "r²SCAN": 0.2, "PBEsol": 0.23, "RPBE": 0.14, "optB86b-vdW": 0.19}, {"member": "Be", "r²SCAN": 0.53, "PBEsol": 0.44, "RPBE": 0.52, "optB86b-vdW": 0.45}, {"member": "Si", "r²SCAN": 0.25, "PBEsol": 0.2, "RPBE": 0.28, "optB86b-vdW": 0.18}, {"member": "Cr", "note": "Its own record lists a doubt.", "r²SCAN": 0.07, "PBEsol": 0.13, "RPBE": 0.1, "optB86b-vdW": 0.15}, {"member": "Mn", "r²SCAN": 0.21, "PBEsol": 0.14, "RPBE": 0.14, "optB86b-vdW": 0.15}, {"member": "Fe", "r²SCAN": 0.26, "PBEsol": 0.13, "RPBE": 0.12, "optB86b-vdW": 0.12}, {"member": "Co", "note": "Its own record lists a doubt.", "r²SCAN": 0.14, "PBEsol": 0.08, "RPBE": 0.05, "optB86b-vdW": 0.05}, {"member": "Ni", "r²SCAN": 0.06, "PBEsol": 0.11, "RPBE": 0.12, "optB86b-vdW": 0.13}, {"member": "Cu", "r²SCAN": 0.26, "PBEsol": 0.28, "RPBE": 0.19, "optB86b-vdW": 0.27}, {"member": "Zn", "note": "In its lowest form the guest has taken a host atom's site, and pushed that atom out.", "r²SCAN": 0.51, "PBEsol": 0.5, "RPBE": 0.41, "optB86b-vdW": 0.47}, {"member": "Ru", "r²SCAN": 0.35, "PBEsol": 0.29, "RPBE": 0.28, "optB86b-vdW": 0.26}, {"member": "Rh", "r²SCAN": 0.35, "PBEsol": 0.33, "RPBE": 0.23, "optB86b-vdW": 0.3}, {"member": "Pd", "note": "Its own record lists a doubt.", "r²SCAN": 0.38, "PBEsol": 0.4, "RPBE": 0.33, "optB86b-vdW": 0.38}, {"member": "Ag", "note": "In its lowest form the guest has taken a host atom's site, and pushed that atom out.", "r²SCAN": 0.63, "PBEsol": 0.72, "RPBE": 0.56, "optB86b-vdW": 0.68}, {"member": "Ir", "r²SCAN": 0.39, "PBEsol": 0.32, "RPBE": 0.24, "optB86b-vdW": 0.29}], "agreement": {"margin": 0.05, "all methods": {"on_each_member's_sign": {"agree": 14, "disagree": 0, "too_close_to_tell": 1}, "on_each_pair's_order": {"agree": 67, "disagree": 5, "too_close_to_tell": 33}}, "PBEsol against r²SCAN": {"on_each_member's_sign": {"agree": 15, "disagree": 0}, "on_each_pair's_order": {"agree": 76, "disagree": 1, "too_close_to_tell": 28}, "mean_difference": -0.0193, "mean_absolute_difference_as_percent_of_the_mean_size": 18.1, "mean_absolute_difference_in_changes_between_members_as_percent_of_their_mean_size": 38.2}, "RPBE against r²SCAN": {"on_each_member's_sign": {"agree": 14, "disagree": 0, "too_close_to_tell": 1}, "on_each_pair's_order": {"agree": 72, "disagree": 1, "too_close_to_tell": 32}, "mean_difference": -0.0587, "mean_absolute_difference_as_percent_of_the_mean_size": 24.4, "mean_absolute_difference_in_changes_between_members_as_percent_of_their_mean_size": 36.8}, "optB86b-vdW against r²SCAN": {"on_each_member's_sign": {"agree": 14, "disagree": 0, "too_close_to_tell": 1}, "on_each_pair's_order": {"agree": 76, "disagree": 3, "too_close_to_tell": 26}, "mean_difference": -0.0347, "mean_absolute_difference_as_percent_of_the_mean_size": 20.5, "mean_absolute_difference_in_changes_between_members_as_percent_of_their_mean_size": 39.8}}}]}